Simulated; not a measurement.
{"material": "Si₀.₁₈₇₅Ge₀.₈₁₂₅/Si₀.₅Ge₀.₅ on Si₀.₁₂₅Ge₀.₈₇₅(001)", "family": "junctions of silicon, germanium and tin", "design": {"substrate": "Si0.125Ge0.875", "face": "001", "first": "Si0.1875Ge0.8125", "second": "Si0.5Ge0.5"}, "junction": "Si₀.₁₈₇₅Ge₀.₈₁₂₅/Si₀.₅Ge₀.₅ on Si₀.₁₂₅Ge₀.₈₇₅(001)", "substrate": "Si0.125Ge0.875", "face": "001", "method": "VASP. Each layer is strained to the substrate's lattice and relaxed in r²SCAN+rVV10. Its band edges are HSE06's, plus the shift that spin–orbit coupling gives the valence edge in r²SCAN. A superlattice of the two, relaxed in r²SCAN, lines them up. An alloy's conduction edge is the centre of its lowest unfolded valley. Its valence edge comes from the centre of its cell's three top levels, split again by the standard three-band formula, with its parents' calculated splitting under this strain and the cell's own strength of spin–orbit coupling.", "check_against_measurements": {"summary": "Against 19 measured junctions on (001), the barrier for holes missed by 0.10 eV on average, which passed narrowly. Most were measured by only one laboratory each, 17 have pure silicon as one side, and only three differ in tin, by up to 10%. The four barriers for electrons all join silicon to alloys with at most 35% germanium, so those in germanium-rich or tin alloys are unchecked, as are junctions of germanium with its tin alloys, the (110) face and the gaps.", "properties": {"barrier for holes": {"bar": "met", "least_change_taken_as_resolved": "0.2 eV"}, "barrier for electrons": {"bar": "missed, with only four measured junctions against the six needed, though those were 0.05 eV off on average", "least_change_taken_as_resolved": "0.2 eV"}}}, "limits": "The atoms are at rest and the interfaces abrupt. Each layer is taken as coherent and uniform, whether or not it could be grown so. This method's gaps are mostly too small, by up to about 0.3 eV in cubic III–V compounds, 0.5 in cubic II–VI ones and 0.9 in ZnO, so it can close a narrow gap that is really open. Against the centre of the top levels in cells of 256 atoms, in r²SCAN without spin–orbit coupling, an alloy's valence edge was mostly within 0.04 eV, but up to 0.12 too low in alloys of very unlike anions, whose highest, partly localised level lay up to 0.18 above it. The small cell also mixes the valleys, so the conduction edge can lie 0.3 eV above the cell's lowest level, and is then uncertain by about 0.1.", "definition": "A barrier is the step in energy that a carrier meets in passing from the first layer into the second, as the mean of the superlattice's two interfaces. For electrons it is the second layer's conduction edge less the first's, and for holes the first layer's valence edge less the second's.", "barriers_eV": {"HSE06": {"electrons": -0.329, "holes": 0.136}, "HSE06 with spin–orbit coupling": {"electrons": -0.329, "holes": 0.184}}, "alignment_as_calculated": "of type II, with electrons in the second layer and holes in the first, whose edges lie 0.56 eV apart, though its smaller barrier is near enough to zero for the method's error to change the type", "first_layer": {"material": "Si0.1875Ge0.8125", "cell": "one special quasirandom structure of 32 atoms", "unstrained_a_by_Vegards_law_A": 5.609, "mean_strain_in_plane_percent": 0.25, "strain_along_growth_axis_percent": -0.32, "mean_tensile_stress_in_plane_GPa": 0.5, "mean_bond_lengths_A": {"Ge–Ge": 2.445, "Si–Ge": 2.406, "Si–Si": 2.366}, "band_gap_eV": {"HSE06": 0.964, "HSE06 with spin–orbit coupling": 0.892}, "HSE06_valleys_above_conduction_edge_eV": {"Δ": [0.07, 0.07, 0.0], "L": [0.03, 0.04, 0.05, 0.03], "X": [0.2, 0.18, 0.12], "Γ": [0.46]}, "splitting_of_top_two_valence_bands_from_its_parents_under_this_strain_eV": 0.023, "small_cells_own_highest_level_above_the_valence_edge_eV": 0.001, "structure_before_relaxing": {"cell_A": [[7.952, 0.0, 0.0], [0.0, 7.952, 0.0], [0.0, 0.0, 11.192]], "symbols": ["Ge", "Ge", "Si", "Ge", "Si", "Ge", "Ge", "Ge", "Ge", "Ge", "Ge", "Ge", "Si", "Ge", "Ge", "Ge", "Ge", "Si", "Ge", "Ge", "Ge", "Ge", "Ge", "Ge", "Ge", "Ge", "Si", "Ge", "Ge", "Si", "Ge", "Ge"], "positions_A": [[0.0, 0.0, 0.699], [1.988, 0.0, 2.098], [1.988, 1.988, 3.497], [0.0, 1.988, 4.896], [0.0, 0.0, 6.295], [1.988, 0.0, 7.694], [1.988, 1.988, 9.093], [0.0, 1.988, 10.492], [0.0, 3.976, 0.699], [1.988, 3.976, 2.098], [1.988, 5.964, 3.497], [0.0, 5.964, 4.896], [0.0, 3.976, 6.295], [1.988, 3.976, 7.694], [1.988, 5.964, 9.093], [0.0, 5.964, 10.492], [3.976, 0.0, 0.699], [5.964, 0.0, 2.098], [5.964, 1.988, 3.497], [3.976, 1.988, 4.896], [3.976, 0.0, 6.295], [5.964, 0.0, 7.694], [5.964, 1.988, 9.093], [3.976, 1.988, 10.492], [3.976, 3.976, 0.699], [5.964, 3.976, 2.098], [5.964, 5.964, 3.497], [3.976, 5.964, 4.896], [3.976, 3.976, 6.295], [5.964, 3.976, 7.694], [5.964, 5.964, 9.093], [3.976, 5.964, 10.492]]}, "structure_after_relaxing": {"cell_A": [[7.952, 0.0, 0.0], [0.0, 7.952, 0.0], [0.0, 0.0, 11.182]], "symbols": ["Ge", "Ge", "Si", "Ge", "Si", "Ge", "Ge", "Ge", "Ge", "Ge", "Ge", "Ge", "Si", "Ge", "Ge", "Ge", "Ge", "Si", "Ge", "Ge", "Ge", "Ge", "Ge", "Ge", "Ge", "Ge", "Si", "Ge", "Ge", "Si", "Ge", "Ge"], "positions_A": [[-0.032, -0.001, 0.73], [1.984, 0.026, 2.126], [1.979, 1.991, 3.513], [0.019, 1.989, 4.916], [-0.001, 0.001, 6.276], [1.959, -0.005, 7.658], [1.98, 1.984, 9.079], [-0.013, 1.986, 10.489], [-0.001, 3.975, 0.712], [1.984, 3.948, 2.126], [1.978, 5.96, 3.514], [-0.036, 5.965, 4.916], [-0.029, 3.976, 6.292], [1.96, 3.981, 7.659], [1.981, 5.968, 9.079], [-0.004, 5.964, 10.489], [4.008, -0.001, 0.728], [5.968, -0.026, 2.126], [5.973, 1.961, 3.485], [3.957, 1.99, 4.868], [3.976, 0.001, 6.276], [5.992, 0.005, 7.657], [5.973, 2.016, 9.049], [3.99, 1.987, 10.477], [3.977, 3.975, 0.711], [5.968, 4.003, 2.127], [5.973, 5.99, 3.487], [4.01, 5.965, 4.868], [4.007, 3.977, 6.292], [5.992, 3.972, 7.657], [5.974, 5.937, 9.048], [3.982, 5.964, 10.476]]}}, "second_layer": {"material": "Si0.5Ge0.5", "cell": "one special quasirandom structure of 32 atoms", "unstrained_a_by_Vegards_law_A": 5.541, "mean_strain_in_plane_percent": 1.48, "strain_along_growth_axis_percent": -1.33, "mean_tensile_stress_in_plane_GPa": 2.6, "mean_bond_lengths_A": {"Ge–Ge": 2.454, "Si–Ge": 2.412, "Si–Si": 2.373}, "band_gap_eV": {"HSE06": 0.771, "HSE06 with spin–orbit coupling": 0.747}, "HSE06_valleys_above_conduction_edge_eV": {"Δ": [0.29, 0.29, 0.0], "X": [0.42, 0.42, 0.15], "L": [0.49, 0.49, 0.49, 0.49], "Γ": [1.41]}, "splitting_of_top_two_valence_bands_from_its_parents_under_this_strain_eV": 0.158, "small_cells_own_highest_level_above_the_valence_edge_eV": -0.005, "structure_before_relaxing": {"cell_A": [[7.952, 0.0, 0.0], [0.0, 7.952, 0.0], [0.0, 0.0, 10.93]], "symbols": ["Ge", "Si", "Ge", "Ge", "Ge", "Ge", "Si", "Ge", "Si", "Si", "Si", "Ge", "Si", "Ge", "Ge", "Ge", "Ge", "Si", "Si", "Si", "Ge", "Ge", "Ge", "Si", "Si", "Si", "Ge", "Si", "Si", "Ge", "Si", "Si"], "positions_A": [[0.0, 0.0, 0.683], [1.988, 0.0, 2.049], [1.988, 1.988, 3.416], [0.0, 1.988, 4.782], [0.0, 0.0, 6.148], [1.988, 0.0, 7.514], [1.988, 1.988, 8.881], [0.0, 1.988, 10.247], [0.0, 3.976, 0.683], [1.988, 3.976, 2.049], [1.988, 5.964, 3.416], [0.0, 5.964, 4.782], [0.0, 3.976, 6.148], [1.988, 3.976, 7.514], [1.988, 5.964, 8.881], [0.0, 5.964, 10.247], [3.976, 0.0, 0.683], [5.964, 0.0, 2.049], [5.964, 1.988, 3.416], [3.976, 1.988, 4.782], [3.976, 0.0, 6.148], [5.964, 0.0, 7.514], [5.964, 1.988, 8.881], [3.976, 1.988, 10.247], [3.976, 3.976, 0.683], [5.964, 3.976, 2.049], [5.964, 5.964, 3.416], [3.976, 5.964, 4.782], [3.976, 3.976, 6.148], [5.964, 3.976, 7.514], [5.964, 5.964, 8.881], [3.976, 5.964, 10.247]]}, "structure_after_relaxing": {"cell_A": [[7.952, 0.0, 0.0], [0.0, 7.952, 0.0], [0.0, 0.0, 10.934]], "symbols": ["Ge", "Si", "Ge", "Ge", "Ge", "Ge", "Si", "Ge", "Si", "Si", "Si", "Ge", "Si", "Ge", "Ge", "Ge", "Ge", "Si", "Si", "Si", "Ge", "Ge", "Ge", "Si", "Si", "Si", "Ge", "Si", "Si", "Ge", "Si", "Si"], "positions_A": [[-0.0, 0.0, 0.742], [2.005, -0.028, 2.078], [2.018, 2.004, 3.39], [-0.031, 2.019, 4.763], [0.0, -0.0, 6.155], [2.006, 0.031, 7.547], [2.019, 2.005, 8.91], [0.031, 2.018, 10.274], [-0.0, 3.976, 0.735], [2.002, 4.005, 2.023], [2.019, 5.949, 3.391], [0.031, 5.933, 4.763], [0.0, 3.976, 6.151], [2.004, 3.945, 7.487], [2.018, 5.947, 8.91], [-0.031, 5.934, 10.274], [3.976, -0.0, 0.682], [5.947, 0.028, 2.078], [5.933, 2.003, 3.391], [4.004, 2.019, 4.76], [3.976, 0.0, 6.094], [5.946, -0.031, 7.547], [5.934, 2.005, 8.91], [3.948, 2.018, 10.272], [3.976, 3.976, 0.681], [5.95, 3.947, 2.023], [5.934, 5.949, 3.39], [3.948, 5.933, 4.76], [3.976, 3.976, 6.096], [5.949, 4.007, 7.487], [5.933, 5.947, 8.91], [4.005, 5.934, 10.272]]}}, "superlattice_before_relaxing": {"cell_A": [[7.952, 0.0, 0.0], [0.0, 7.952, 0.0], [0.0, 0.0, 33.174]], "symbols": ["Ge", "Ge", "Si", "Ge", "Si", "Ge", "Ge", "Ge", "Ge", "Ge", "Ge", "Ge", "Si", "Ge", "Ge", "Ge", "Ge", "Si", "Ge", "Ge", "Ge", "Ge", "Ge", "Ge", "Ge", "Ge", "Si", "Ge", "Ge", "Si", "Ge", "Ge", "Ge", "Ge", "Si", "Ge", "Ge", "Ge", "Ge", "Ge", "Ge", "Si", "Ge", "Ge", "Ge", "Ge", "Si", "Ge", "Ge", "Si", "Ge", "Ge", "Ge", "Ge", "Si", "Ge", "Si", "Si", "Si", "Ge", "Si", "Ge", "Ge", "Ge", "Ge", "Si", "Si", "Si", "Ge", "Ge", "Ge", "Si", "Si", "Si", "Ge", "Si", "Si", "Ge", "Si", "Si", "Ge", "Si", "Ge", "Ge", "Si", "Si", "Si", "Ge", "Ge", "Si", "Si", "Si", "Si", "Si", "Ge", "Si"], "positions_A": [[7.92, 7.951, 0.73], [1.984, 0.026, 2.126], [1.979, 1.991, 3.513], [0.019, 1.989, 4.916], [7.951, 0.001, 6.276], [1.959, 7.948, 7.658], [1.98, 1.984, 9.079], [7.939, 1.986, 10.489], [7.951, 3.975, 0.712], [1.984, 3.948, 2.126], [1.978, 5.96, 3.514], [7.916, 5.965, 4.916], [7.923, 3.976, 6.292], [1.96, 3.981, 7.659], [1.981, 5.968, 9.079], [7.948, 5.964, 10.489], [4.008, 7.951, 0.728], [5.968, 7.926, 2.126], [5.973, 1.961, 3.485], [3.957, 1.99, 4.868], [3.976, 0.001, 6.276], [5.992, 0.005, 7.657], [5.973, 2.016, 9.049], [3.99, 1.987, 10.477], [3.977, 3.975, 0.711], [5.968, 4.003, 2.127], [5.973, 5.99, 3.487], [4.01, 5.965, 4.868], [4.007, 3.977, 6.292], [5.992, 3.972, 7.657], [5.974, 5.937, 9.048], [3.982, 5.964, 10.476], [7.92, 7.951, 11.911], [1.984, 0.026, 13.308], [1.979, 1.991, 14.695], [0.019, 1.989, 16.097], [7.951, 3.975, 11.893], [1.984, 3.948, 13.308], [1.978, 5.96, 14.695], [7.916, 5.965, 16.097], [4.008, 7.951, 11.91], [5.968, 7.926, 13.307], [5.973, 1.961, 14.667], [3.957, 1.99, 16.05], [3.977, 3.975, 11.893], [5.968, 4.003, 13.308], [5.973, 5.99, 14.668], [4.01, 5.965, 16.05], [7.952, 0.0, 17.515], [2.005, 7.924, 18.85], [2.018, 2.004, 20.163], [7.921, 2.019, 21.535], [0.0, 7.952, 22.927], [2.006, 0.031, 24.319], [2.019, 2.005, 25.682], [0.031, 2.018, 27.047], [7.952, 3.976, 17.508], [2.002, 4.005, 18.796], [2.019, 5.949, 20.163], [0.031, 5.933, 21.535], [0.0, 3.976, 22.923], [2.004, 3.945, 24.26], [2.018, 5.947, 25.683], [7.921, 5.934, 27.047], [3.976, 7.952, 17.455], [5.947, 0.028, 18.85], [5.933, 2.003, 20.163], [4.004, 2.019, 21.533], [3.976, 7.952, 22.866], [5.946, 7.922, 24.319], [5.934, 2.005, 25.683], [3.948, 2.018, 27.044], [3.976, 3.976, 17.454], [5.95, 3.947, 18.796], [5.934, 5.949, 20.163], [3.948, 5.933, 21.533], [3.976, 3.976, 22.869], [5.949, 4.007, 24.26], [5.933, 5.947, 25.682], [4.005, 5.934, 27.044], [7.952, 0.0, 28.449], [2.005, 7.924, 29.784], [2.018, 2.004, 31.097], [7.921, 2.019, 32.469], [7.952, 3.976, 28.442], [2.002, 4.005, 29.73], [2.019, 5.949, 31.097], [0.031, 5.933, 32.469], [3.976, 7.952, 28.389], [5.947, 0.028, 29.784], [5.933, 2.003, 31.097], [4.004, 2.019, 32.467], [3.976, 3.976, 28.388], [5.95, 3.947, 29.73], [5.934, 5.949, 31.097], [3.948, 5.933, 32.467]]}, "superlattice_after_relaxing": {"cell_A": [[7.952, 0.0, 0.0], [0.0, 7.952, 0.0], [0.0, 0.0, 33.174]], "symbols": ["Ge", "Ge", "Si", "Ge", "Si", "Ge", "Ge", "Ge", "Ge", "Ge", "Ge", "Ge", "Si", "Ge", "Ge", "Ge", "Ge", "Si", "Ge", "Ge", "Ge", "Ge", "Ge", "Ge", "Ge", "Ge", "Si", "Ge", "Ge", "Si", "Ge", "Ge", "Ge", "Ge", "Si", "Ge", "Ge", "Ge", "Ge", "Ge", "Ge", "Si", "Ge", "Ge", "Ge", "Ge", "Si", "Ge", "Ge", "Si", "Ge", "Ge", "Ge", "Ge", "Si", "Ge", "Si", "Si", "Si", "Ge", "Si", "Ge", "Ge", "Ge", "Ge", "Si", "Si", "Si", "Ge", "Ge", "Ge", "Si", "Si", "Si", "Ge", "Si", "Si", "Ge", "Si", "Si", "Ge", "Si", "Ge", "Ge", "Si", "Si", "Si", "Ge", "Ge", "Si", "Si", "Si", "Si", "Si", "Ge", "Si"], "positions_A": [[7.926, 7.951, 0.72], [1.989, 0.033, 2.114], [1.983, 1.993, 3.505], [0.016, 1.989, 4.899], [7.951, 0.001, 6.263], [1.957, 7.948, 7.65], [1.977, 1.982, 9.077], [7.938, 1.985, 10.494], [7.951, 3.975, 0.699], [1.989, 3.942, 2.107], [1.981, 5.958, 3.493], [7.917, 5.965, 4.899], [7.922, 3.977, 6.28], [1.958, 3.98, 7.654], [1.977, 5.97, 9.077], [7.946, 5.966, 10.494], [4.002, 7.951, 0.692], [5.962, 7.92, 2.103], [5.97, 1.961, 3.462], [3.96, 1.99, 4.86], [3.976, 0.001, 6.268], [5.994, 0.005, 7.65], [5.975, 2.016, 9.045], [3.99, 1.986, 10.472], [3.977, 3.975, 0.672], [5.962, 4.009, 2.106], [5.968, 5.991, 3.474], [4.008, 5.964, 4.859], [4.008, 3.977, 6.287], [5.994, 3.973, 7.652], [5.976, 5.938, 9.045], [3.983, 5.965, 10.472], [7.918, 7.951, 11.923], [1.989, 0.024, 13.313], [1.988, 1.991, 14.696], [0.03, 2.007, 16.09], [7.951, 3.976, 11.9], [1.989, 3.951, 13.311], [1.987, 5.961, 14.707], [7.914, 5.946, 16.09], [4.01, 7.951, 11.91], [5.962, 7.929, 13.323], [5.965, 1.966, 14.687], [3.948, 2.008, 16.081], [3.977, 3.975, 11.888], [5.963, 4.001, 13.312], [5.964, 5.985, 14.677], [4.013, 5.945, 16.082], [7.952, 0.001, 17.508], [1.996, 7.924, 18.857], [2.013, 2.008, 20.16], [7.922, 2.021, 21.541], [0.001, 7.952, 22.932], [2.007, 0.031, 24.325], [2.02, 2.007, 25.689], [0.032, 2.022, 27.057], [7.947, 3.977, 17.477], [1.995, 4.007, 18.781], [2.014, 5.945, 20.161], [0.032, 5.931, 21.541], [0.0, 3.976, 22.929], [2.004, 3.944, 24.263], [2.018, 5.944, 25.689], [7.921, 5.929, 27.057], [3.976, 7.953, 17.492], [5.956, 0.029, 18.858], [5.939, 2.006, 20.164], [4.004, 2.021, 21.527], [3.975, 7.952, 22.866], [5.945, 7.921, 24.326], [5.934, 2.008, 25.69], [3.947, 2.022, 27.052], [3.982, 3.977, 17.463], [5.957, 3.946, 18.791], [5.939, 5.946, 20.163], [3.947, 5.932, 21.527], [3.976, 3.976, 22.868], [5.948, 4.008, 24.263], [5.932, 5.944, 25.691], [4.003, 5.93, 27.052], [7.952, -0.0, 28.453], [2.009, 7.924, 29.781], [2.024, 1.987, 31.113], [7.916, 1.985, 32.465], [7.954, 3.976, 28.463], [2.006, 4.004, 29.757], [2.025, 5.964, 31.111], [0.029, 5.966, 32.465], [3.976, 7.952, 28.386], [5.943, 0.027, 29.78], [5.927, 1.992, 31.102], [4.009, 1.986, 32.487], [3.974, 3.976, 28.403], [5.946, 3.946, 29.746], [5.928, 5.957, 31.104], [3.951, 5.965, 32.486]]}, "run_times": ["r²SCAN+rVV10 relaxation of a strained layer in VASP, 2 runs (32 atoms): 1,101 to 3,074 s each on 16 vCPUs (AMD EPYC).", "r²SCAN and HSE06 levels of a strained layer in VASP, 2 runs (32 atoms): 1,566 to 3,810 s each on 16 vCPUs (AMD EPYC, Intel Xeon).", "r²SCAN levels of a strained layer, without and with spin–orbit coupling, in VASP, 2 runs (32 atoms): 547 to 1,280 s each on 16 vCPUs (AMD EPYC).", "r²SCAN relaxation of the superlattice in VASP (96 atoms): 763 s on 60 vCPUs (Intel Xeon)."]}